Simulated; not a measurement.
{"title": "Si₂H₆(g) → Si₂H₅* + H*, at the two atoms of one dimer (bare Si and bare Si) on Si(001)-2×1, with one C atom in the nearest like top site that isn't bonded to the site", "sort": "dissociative adsorption", "process": "epitaxy on Si from the vapour, or its doping, pretreatment or contamination", "equation": "Si₂H₆(g) → Si₂H₅* + H*", "surface": "Si(001)-2×1, with one C atom in the nearest like top site that isn't bonded to the site: rows of dimers, eight to a cell. It is clean. The site is the two atoms of one dimer (Si and Si), which are bare. In the equation, * marks a group on the surface.", "molecules": ["disilane"], "series": [{"series": "dissociative adsorption, as a guest atom changes (reaction: Si₂H₆(g) → Si₂H₅* + H*; crystal: Si; face: (001)-2×1; cover of the other sites: none; at the two atoms of one dimer (bare Si and bare Si))", "what_changes": "a guest atom", "here": "with one C atom in the nearest like top site that isn't bonded to the site"}, {"series": "dissociative adsorption, as the reaction changes (crystal: Si; face: (001)-2×1; cover of the other sites: none; a guest atom: with one C atom in the nearest like top site that isn't bonded to the site; at the two atoms of one dimer (bare Si and bare Si))", "what_changes": "the reaction", "here": "Si₂H₆(g) → Si₂H₅* + H*"}], "method": {"slab": "The slab has 7 atomic layers, and was built at the bulk's r²SCAN+rVV10 lattice constants. Its lowest two layers are held, as is the underside's ending of H. The top's reconstruction and cover were chosen, and weren't tested against others. For this record DFT relaxed all but the 64 held atoms of the slab's 144 (Si₁₁₁CH₃₂), in a periodic cell of 15.37 by 15.37 Å at 90° (2.36 nm²) that is 27.5 Å high.", "dft": "Plane-wave PAW DFT in our DFT code, with a cutoff of 510 eV (around which the plane waves fade out), the single k-point (0.25, 0.25), Gaussian smearing of 0.02 eV and a dipole correction. Each gas is one molecule in a box, at the same cutoff. Structures were converged on r²SCAN+rVV10's own forces, to 0.03 eV/Å unless a doubt says otherwise, by our optimiser, in which a learned potential only chooses the next point. Each energy is then a single point with a search for lower electronic states, magnetic ones included. The values in HSE06-D3(BJ), rev-vdW-DF2 and RPBE are such single points on r²SCAN+rVV10's structures, and not those methods' own minima or saddles. RPBE has no dispersion term, so can put a state that dispersion binds, as it does a large adsorbed molecule, far too high.", "search": "Paths were searched with the potential PET-MAD (PET-MAD-S 1.6, learned from r²SCAN without spin), with D3(BJ) added. From 2 choices of reacting atoms it relaxed 224 poses with the bonds half made, tried to climb from 36 of them to saddles, and drove the bonds from 20 other starts, and found 13 paths, repeats included. Some of those tries were on this slab with its other bare atoms of group IV capped by H, since the potential can let them catch the fragments. A saddle from there was only a first guess on the bare slab. 3 of the lowest paths were then tried in DFT. The record gives one that runs downhill from the gas if there is one, and otherwise the lowest, preferring those without side reactions. Each saddle has a negative curvature in DFT, and was followed down on both sides. A lower path, or another reaction altogether, may exist. Any barrier between the gas and the path's start wasn't searched for in DFT.", "zero_point_terms": "They are harmonic, from the vibrations of 14 atoms at and around the reacting bonds, with all the others held. Each is for r²SCAN+rVV10's own states, and needn't suit a method whose value is between others.", "warnings": "The optimiser's points go through the program's interface for dynamics, which can warn of a trajectory's energy whenever the search jumps to an unrelated structure. A real change of electronic state at a given structure shows against its single point, and is then listed as a doubt."}, "known_errors": ["This sort of step missed our check against measurements. Against 3 measured activation energies of hydrides' and HCl's sticking on Si(001) and Ge(001), with zero-point terms added and the lowest of our mechanisms for each, r²SCAN+rVV10 was off by 0.33 eV on average (98% of their mean size), and too low in each. On the same structures the error was 0.26 eV (77%) in HSE06-D3(BJ), 0.21 eV (62%) in rev-vdW-DF2, 0.19 eV (57%) in RPBE. An apparent activation energy of sticking is only a rough measure of the saddle's energy from the gas.", "In 94 random steps of this kind, a second search with two to four times the tries found a path more than 0.1 eV lower, or one with no barrier, in 6, where barriers averaged 1.0 eV. Six slower ones hadn't ended, and neither search can find a mechanism that wasn't among its routes.", "On our structures, mostly of non-metals, VASP's single points repeated 133 of r²SCAN+rVV10's barriers to 0.008 eV on average (1% of their mean size), and 159 reaction energies to 0.012 eV (1%). A finer k-mesh moved such values by under 0.01 eV on average (under 1%), and by 0.17 eV at most.", "Energies are electronic ones, extrapolated to no smearing, with no zero-point, thermal or entropy terms and no spin–orbit coupling. They hold for this slab and coverage, and the slab's size wasn't varied for this case."], "doubts": ["Some of these results are doubtful; see the notes after them."], "reacting_bonds": {"site_and_mechanism": "Si₂H₅ goes to a surface Si atom and H to the other", "bonds_to_form": ["Si146–Si12", "H147–Si11"], "bonds_to_break": ["Si146–H147"]}, "outcome": "One saddle was found on the path.", "values": [{"quantity": "barrier", "definition": "The energy of the saddle less that of the adsorbed complex. The path itself starts 0.03 eV above the latter, and no barrier between those two was calculated.", "eV": {"r²SCAN+rVV10": 0.14, "HSE06-D3(BJ)": 0.21, "rev-vdW-DF2": 0.22, "RPBE": 0.04}, "agreement": "The slab's 3 methods with dispersion span 0.08 eV, or 57% of r²SCAN+rVV10's value.", "zero_point_term_to_add_eV": {"r²SCAN+rVV10": -0.01}}, {"quantity": "saddle's energy from the gas", "definition": "The energy of the saddle less that of the reactants apart. It's negative where the saddle lies below the gas's level.", "eV": {"r²SCAN+rVV10": -0.47, "HSE06-D3(BJ)": -0.58, "rev-vdW-DF2": -0.35, "RPBE": 0.17}, "agreement": "The slab's 3 methods with dispersion agree on the sign, and span 0.23 eV, or 49% of r²SCAN+rVV10's value. RPBE, without dispersion, has the opposite sign to r²SCAN+rVV10.", "zero_point_term_to_add_eV": {"r²SCAN+rVV10": 0.01}}, {"quantity": "reverse barrier", "definition": "The energy of the saddle less that of the path's end.", "eV": {"r²SCAN+rVV10": 2.03, "HSE06-D3(BJ)": 2.05, "rev-vdW-DF2": 1.92, "RPBE": 1.84}, "agreement": "The slab's 3 methods with dispersion span 0.13 eV, or 6% of r²SCAN+rVV10's value.", "zero_point_term_to_add_eV": {"r²SCAN+rVV10": -0.03}}, {"quantity": "largest rise", "definition": "Each method's own largest rise from one state to a later one, between the reactants and the products, among the states that it calculated. In r²SCAN+rVV10 it's from the adsorbed complex to the saddle.", "eV": {"r²SCAN+rVV10": 0.14, "HSE06-D3(BJ)": 0.21, "rev-vdW-DF2": 0.22, "RPBE": 0.17}, "agreement": "The slab's 3 methods with dispersion span 0.08 eV, or 57% of r²SCAN+rVV10's value.", "zero_point_term_to_add_eV": {"r²SCAN+rVV10": -0.01}}, {"quantity": "adsorption energy", "definition": "The energy of the adsorbed complex less that of the reactants apart. It's negative where the gas binds, before it reacts. Only places near the reacting sites were searched.", "eV": {"r²SCAN+rVV10": -0.61, "HSE06-D3(BJ)": -0.79, "rev-vdW-DF2": -0.58, "RPBE": 0.12}, "agreement": "The slab's 3 methods with dispersion agree on the sign, and span 0.21 eV, or 34% of r²SCAN+rVV10's value. RPBE, without dispersion, has the opposite sign to r²SCAN+rVV10.", "zero_point_term_to_add_eV": {"r²SCAN+rVV10": 0.02}}, {"quantity": "reaction energy", "definition": "The energy of the path's end less that of the reactants apart. It's negative where the step releases energy. The product is the minimum in which this path ends, and may not be the lowest.", "eV": {"r²SCAN+rVV10": -2.49, "HSE06-D3(BJ)": -2.63, "rev-vdW-DF2": -2.28, "RPBE": -1.67}, "agreement": "The slab's 3 methods with dispersion agree on the sign, and span 0.35 eV, or 14% of r²SCAN+rVV10's value. RPBE, without dispersion, has the same sign as r²SCAN+rVV10.", "zero_point_term_to_add_eV": {"r²SCAN+rVV10": 0.04}}, {"quantity": "reaction energy to the lowest product found", "definition": "The same equation's energy, to the lowest product of a separate search over sites and conformers, which a learned potential proposed and DFT relaxed. No path to that product was calculated. This case's series take this value. Its route or site, before it relaxed: Si₂H₅ goes to a surface Si atom and H to the other. In it Si11 is bonded to H147, Si27, Si12 and Si23; Si12 is bonded to Si24, Si146, Si28 and Si11; Si146 is bonded to H148, H149, Si12 and Si145; H147 is bonded to Si11. It's the lower of the two in r²SCAN+rVV10, but in RPBE the product of the plain reaction energy lies lower.", "eV": {"r²SCAN+rVV10": -2.57, "HSE06-D3(BJ)": -2.69, "rev-vdW-DF2": -2.33, "RPBE": -1.62}, "agreement": "The slab's 3 methods with dispersion agree on the sign, and span 0.36 eV, or 14% of r²SCAN+rVV10's value. RPBE, without dispersion, has the same sign as r²SCAN+rVV10."}], "rate_constants": {"about": "log₁₀ of rates in s⁻¹ over one saddle at one site, by harmonic transition-state theory. Each takes its method's energies, and r²SCAN+rVV10's quantum vibrations of the atoms that the zero-point terms cover, with those under 50 cm⁻¹ raised to that. The spread is that of the methods with dispersion. It isn't the whole error, since tunnelling, other paths, anharmonic motion and the other atoms' entropy are left out. None is given where a barrier is too low for the theory, or from a molecule that the method binds by under 3kT. They haven't been checked against measurements, and aren't rates of growth or etching.", "tables": [{"of": "From the gas over the saddle. It's for a free site and an ideal gas at 1 Torr, and holds while adsorbed molecules mostly desorb again. None is given where they would mostly fill the site.", "rates": [{"celsius": 400, "log10_per_second": {"r²SCAN+rVV10": 4.6, "HSE06-D3(BJ)": null, "rev-vdW-DF2": 3.7, "RPBE": -0.2}}, {"celsius": 600, "log10_per_second": {"r²SCAN+rVV10": 4.0, "HSE06-D3(BJ)": 4.6, "rev-vdW-DF2": 3.3, "RPBE": 0.3}, "spread_in_decades": 1.3}, {"celsius": 800, "log10_per_second": {"r²SCAN+rVV10": 3.6, "HSE06-D3(BJ)": 4.1, "rev-vdW-DF2": 3.1, "RPBE": 0.6}, "spread_in_decades": 1.0}, {"celsius": 1000, "log10_per_second": {"r²SCAN+rVV10": 3.4, "HSE06-D3(BJ)": 3.8, "rev-vdW-DF2": 2.9, "RPBE": 0.9}, "spread_in_decades": 0.9}]}, {"of": "From the adsorbed complex over the saddle. The molecule can desorb instead, so this doesn't rank gases by how readily they react.", "rates": [{"celsius": 400, "log10_per_second": {"r²SCAN+rVV10": 11.2, "HSE06-D3(BJ)": 10.7, "rev-vdW-DF2": 10.6, "RPBE": null}, "spread_in_decades": 0.6}, {"celsius": 600, "log10_per_second": {"r²SCAN+rVV10": 11.4, "HSE06-D3(BJ)": 11.0, "rev-vdW-DF2": 10.9, "RPBE": null}, "spread_in_decades": 0.5}, {"celsius": 800, "log10_per_second": {"r²SCAN+rVV10": 11.5, "HSE06-D3(BJ)": 11.2, "rev-vdW-DF2": 11.1, "RPBE": null}, "spread_in_decades": 0.4}, {"celsius": 1000, "log10_per_second": {"r²SCAN+rVV10": 11.6, "HSE06-D3(BJ)": 11.4, "rev-vdW-DF2": 11.3, "RPBE": null}, "spread_in_decades": 0.3}]}, {"of": "Backwards from the path's end over the saddle.", "rates": [{"celsius": 400, "log10_per_second": {"r²SCAN+rVV10": -2.4, "HSE06-D3(BJ)": -2.6, "rev-vdW-DF2": -1.6, "RPBE": -1.0}, "spread_in_decades": 1.0}, {"celsius": 600, "log10_per_second": {"r²SCAN+rVV10": 1.0, "HSE06-D3(BJ)": 0.9, "rev-vdW-DF2": 1.6, "RPBE": 2.1}, "spread_in_decades": 0.7}, {"celsius": 800, "log10_per_second": {"r²SCAN+rVV10": 3.2, "HSE06-D3(BJ)": 3.1, "rev-vdW-DF2": 3.7, "RPBE": 4.1}, "spread_in_decades": 0.6}, {"celsius": 1000, "log10_per_second": {"r²SCAN+rVV10": 4.7, "HSE06-D3(BJ)": 4.6, "rev-vdW-DF2": 5.1, "RPBE": 5.4}, "spread_in_decades": 0.5}]}]}, "notes": ["HSE06-D3(BJ)'s values are less sure, since the program warned of the surface before the step, the saddle, the path's end and the adsorbed complex (dispersion reference change)."], "states": {"about": "All of these are r²SCAN+rVV10's, unless a key names another method. An atom's number is its place in the cell, and a bonded neighbour is any atom within about 1.3 times the sum of the covalent radii, which at a saddle can be a mere contact. Energies count from the surface before the step, with any arriving gas far away. An imaginary wavenumber is from DFT's curvature along a direction that the optimiser's model gave, so its size is a lower limit. Stiff vibrations are the harmonic ones above 1300 cm⁻¹, of the atoms around the reacting bonds alone. Bader's charges are left out where their basins were doubtful, and on a slab with covalent bonds between like atoms, where their signs can mislead. Löwdin's are on another scale, and are too positive by the electrons that their orbitals miss, as their mean shows. A slab's gap and edges are those of the whole thin slab at its k-points, surface states and underside included, so they aren't the material's own. Those points omit Γ, so they can overstate even the slab's gap, and serve only to compare states. Where a molecule has no bound empty level, its LUMO is a state of its box. The dipole is the whole cell's, and is positive where its positive end is on top.", "in_order": [{"state": "the surface before the step", "is": "a minimum", "bonded_neighbours_Å": {"Si11": "Si12 2.33, Si27 2.38, Si23 2.38", "Si12": "Si11 2.33, Si24 2.37, Si28 2.39"}, "loewdin_charges_e": {"Si11": 0.22, "Si12": -0.13, "mean of all atoms": 0.04}, "gap_eV": {"r²SCAN+rVV10": 0.55, "HSE06-D3(BJ)": 0.94}, "band_edges_from_the_vacuum_eV": {"r²SCAN+rVV10": {"highest_filled": -5.27, "lowest_empty": -4.72}, "HSE06-D3(BJ)": {"highest_filled": -5.44, "lowest_empty": -4.5}}, "dipole_e_Å": -0.26}, {"state": "the arriving gas", "is": "a molecule of Si₂H₆", "lengths_Å": {"Si146–H147": 1.48}, "stiff_vibrations_per_cm": [2209, 2214, 2215, 2216, 2224, 2225], "bonded_neighbours_Å": {"Si146": "H149 1.48, H148 1.48, H147 1.48, Si145 2.34", "H147": "Si146 1.48"}, "loewdin_charges_e": {"Si146": 0.4, "H147": -0.07, "mean of all atoms": 0.05}, "homo_lumo_gap_eV": {"r²SCAN+rVV10": 7.19, "HSE06-D3(BJ)": 7.45}}, {"state": "the adsorbed complex", "is": "a minimum off the path, the lowest that was found with the gas whole, which may lie at another site", "energy_eV": -0.61, "lengths_Å": {"Si146–H147": 1.56, "H147–Si11": 1.79, "Si146–Si11": 3.11}, "stiff_vibrations_per_cm": [1829, 2213, 2215, 2229, 2230, 2247], "bonded_neighbours_Å": {"Si11": "H147 1.79, Si12 2.40, Si27 2.40, Si23 2.41", "Si146": "H149 1.48, H148 1.48, H147 1.56, Si145 2.34", "H147": "Si146 1.56, Si11 1.79"}, "loewdin_charges_e": {"Si11": 0.22, "Si146": 0.5, "H147": -0.08, "mean of all atoms": 0.04}, "gap_eV": {"r²SCAN+rVV10": 0.58, "HSE06-D3(BJ)": 0.96}, "dipole_e_Å": 0.12}, {"state": "the path's start", "is": "a minimum", "energy_eV": -0.57, "lengths_Å": {"Si146–Si12": 3.42, "H147–Si11": 1.73, "Si146–H147": 1.58}}, {"state": "the saddle", "is": "a saddle", "energy_eV": -0.47, "lengths_Å": {"Si146–Si12": 2.83, "H147–Si11": 1.6, "Si146–H147": 1.73}, "angles_deg": {"H147–Si146–Si12": 80, "Si146–H147–Si11": 117}, "imaginary_wavenumber_per_cm": 125, "stiff_vibrations_per_cm": [1722, 2108, 2166, 2184, 2208, 2232], "bonded_neighbours_Å": {"Si11": "H147 1.60, Si12 2.39, Si27 2.40, Si23 2.42, Si146 2.84", "Si12": "Si24 2.36, Si28 2.38, Si11 2.39, Si146 2.83", "Si146": "H149 1.48, H148 1.50, H147 1.73, Si145 2.33, Si12 2.83, Si11 2.84", "H147": "Si11 1.60, Si146 1.73"}, "loewdin_charges_e": {"Si11": 0.19, "Si12": -0.17, "Si146": 0.47, "H147": -0.04, "mean of all atoms": 0.04}, "gap_eV": {"r²SCAN+rVV10": 0.61, "HSE06-D3(BJ)": 0.99}, "dipole_e_Å": 0.0}, {"state": "the path's end", "is": "a minimum", "energy_eV": -2.49, "lengths_Å": {"Si146–Si12": 2.34, "H147–Si11": 1.49, "Si146–H147": 4.08}, "stiff_vibrations_per_cm": [2155, 2168, 2176, 2188, 2200, 2217], "bonded_neighbours_Å": {"Si11": "H147 1.49, Si12 2.40, Si27 2.41, Si23 2.42", "Si12": "Si146 2.34, Si24 2.35, Si28 2.36, Si11 2.40", "Si146": "H148 1.49, H149 1.49, Si145 2.34, Si12 2.34", "H147": "Si11 1.49"}, "loewdin_charges_e": {"Si11": 0.14, "Si12": 0.03, "Si146": 0.27, "H147": -0.04, "mean of all atoms": 0.04}, "gap_eV": {"r²SCAN+rVV10": 0.63, "HSE06-D3(BJ)": 1.01}, "dipole_e_Å": -0.09}]}, "structures": {"about": "Positions in Å of the reacting groups and the atoms that hold them, with the vacuum along +z. The slab is periodic in its plane, so two bonded atoms may be printed a cell apart. The minima and saddles are r²SCAN+rVV10's.", "the path's start": "Si11 8.59 7.59 14.72; Si12 10.92 7.68 15.28; Si23 7.89 5.50 13.74; Si24 11.36 5.88 13.79; Si27 7.81 9.66 13.80; Si28 11.42 9.49 13.81; Si145 9.94 6.09 18.21; Si146 8.47 7.82 17.66; H147 7.80 7.53 16.26; H148 7.20 7.84 18.44; H149 9.01 9.19 17.58; H150 9.30 5.30 19.30; H151 10.15 5.19 17.05; H152 11.21 6.66 18.71", "the saddle": "Si11 8.52 7.59 14.77; Si12 10.87 7.68 15.17; Si23 7.89 5.49 13.74; Si24 11.37 5.84 13.76; Si27 7.81 9.67 13.80; Si28 11.43 9.53 13.80; Si145 10.64 6.06 18.12; Si146 9.28 7.84 17.50; H147 8.05 7.59 16.30; H148 8.03 7.88 18.33; H149 9.83 9.21 17.58; H150 10.18 5.38 19.37; H151 10.65 5.03 17.04; H152 12.00 6.61 18.30", "the path's end": "Si11 8.37 7.57 15.00; Si12 10.77 7.68 15.02; Si23 7.89 5.55 13.77; Si24 11.36 5.82 13.70; Si27 7.81 9.60 13.83; Si28 11.42 9.57 13.76; Si145 12.02 5.16 17.53; Si146 11.90 7.44 17.06; H147 7.87 7.58 16.41; H148 11.24 8.20 18.15; H149 13.28 7.97 16.88; H150 12.52 4.88 18.90; H151 10.67 4.54 17.37; H152 12.93 4.51 16.55"}, "notes_on_the_results": {"doubts": ["The program warned of the lowest product in HSE06-D3(BJ) (dispersion reference change)."]}, "run_times": ["relaxations with the learned potential PET-MAD and D3(BJ) (144 atoms): 85 s on 8 vCPUs (AMD EPYC).", "r²SCAN+rVV10 relaxation in our DFT code, with the learned potential PET-MAD choosing the steps, 12 runs (144 to 152 atoms): 60 to 187 s each on 16 vCPUs (AMD EPYC).", "r²SCAN+rVV10 single point in our DFT code, with a search for lower electronic states, 15 runs (144 to 152 atoms): 106 to 397 s each on 16 vCPUs (AMD EPYC, AMD EPYC 9755, Intel Xeon).", "search for the step's paths with the learned potential PET-MAD and D3(BJ), 2 runs (152 to 166 atoms): 3,674 to 4,378 s each on 16 vCPUs (AMD EPYC, Intel Xeon).", "r²SCAN+rVV10 relaxation of a molecule in our DFT code, with the learned potential PET-MAD choosing the steps (8 atoms): 16 s on 8 vCPUs (AMD EPYC).", "r²SCAN+rVV10 single point of a molecule in our DFT code, with a search for lower electronic states (8 atoms): 25 s on 8 vCPUs (AMD EPYC).", "r²SCAN+rVV10 search for saddles and their ends in our DFT code, with the learned potential PET-MAD choosing the steps (152 atoms): 1,025 s on 16 vCPUs (AMD EPYC).", "search for the lowest product with the learned potential PET-MAD and D3(BJ) (152 atoms): 417 s on 16 vCPUs (AMD EPYC).", "rev-vdW-DF2 single point in our DFT code, with a search for lower electronic states, 2 runs (144 to 152 atoms): 69 to 187 s each on 16 vCPUs (AMD EPYC, AMD EPYC 9755).", "RPBE single point in our DFT code, with a search for lower electronic states, 2 runs (144 to 152 atoms): 62 to 133 s each on 16 vCPUs (AMD EPYC, AMD EPYC 9755).", "HSE06-D3(BJ) single point in our DFT code, with a search for lower electronic states (152 atoms): 29 s on one H100.", "rev-vdW-DF2 single point of a molecule in our DFT code, with a search for lower electronic states (8 atoms): 11 s on 8 vCPUs (AMD EPYC).", "RPBE single point of a molecule in our DFT code, with a search for lower electronic states (8 atoms): 6 s on 8 vCPUs (AMD EPYC).", "HSE06-D3(BJ) single point of a molecule in our DFT code, with a search for lower electronic states (8 atoms): 13 s on 8 vCPUs (AMD EPYC).", "HSE06-D3(BJ) single point in our DFT code, with a search for lower electronic states (144 atoms): 24 s on one H200.", "rev-vdW-DF2 single points on 3 structures in our DFT code, with a search for lower electronic states (152 atoms): 199 s on 16 vCPUs (AMD EPYC).", "RPBE single points on 3 structures in our DFT code, with a search for lower electronic states (152 atoms): 185 s on 16 vCPUs (AMD EPYC).", "HSE06-D3(BJ) single points on 3 structures in our DFT code, with a search for lower electronic states (152 atoms): 64 s on one H200.", "r²SCAN+rVV10 force constants by finite differences in our DFT code, 4 runs (144 to 152 atoms): 343 to 840 s each on 16 vCPUs (AMD EPYC).", "r²SCAN+rVV10 force constants by finite differences in our DFT code (8 atoms): 80 s on 8 vCPUs (AMD EPYC)."]}